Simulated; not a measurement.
{"formula": "Mg3ZnSn3", "space_group": "Cmmm", "property": "plasma frequency and Fermi velocity", "method": {"name": "r²SCAN", "program": "The DFT code and BoltzTraP2 26.3.1", "known_error": "In our tests on 28 metals, its plasma frequencies missed the measured ones by 13% in the median and were mostly too high, most of all in the magnets Fe and FeSn, at 1.7 and 2.6 times the measured."}, "notes": ["BoltzTraP2 interpolated the bands from 5291 irreducible k-points. The sums over the Fermi surface are at 300 K, without spin–orbit coupling. The plasma frequency is Drude's, unscreened. All electrons are taken to have one mean free path λ, which isn't calculated. Correlations that make electrons heavier are left out.", "The remaining notes are on the crystal's structure and ground state.", "r²SCAN puts grey tin, the reference for Sn, about 0.1 eV per atom too far below white tin, the metal (against the real difference in Mehl et al., arXiv:2010.07168). So a metal's formation energy can be about 0.1 eV too high for each Sn atom, as our fit to measured intermetallics also finds, with a wide scatter. That changes its energy above the hull only where elemental Sn is a competing phase."], "values": {"plasma_frequency_eV": 6.6, "rms_fermi_velocity_1e5_m_per_s": 10.1, "resistivity_times_mean_free_path_1e-16_ohm_m2": 12.2, "lowest_plasma_frequency_eV": 6.51, "highest_plasma_frequency_eV": 6.73, "resistivity_times_mean_free_path_along_best_axis_1e-16_ohm_m2": 11.8, "resistivity_times_mean_free_path_along_worst_axis_1e-16_ohm_m2": 12.7}, "structure": {"cell": {"a": 8.794, "b": 9, "c": 8.261}, "sites": [["Mg", "4k", 0, 0, 0.2156], ["Mg", "8m", 0.25, 0.25, 0.2347], ["Zn", "4i", 0, 0.2593, 0], ["Sn", "4g", 0.2896, 0, 0], ["Sn", "4h", 0.258, 0, 0.5], ["Sn", "4j", 0, 0.249, 0.5]], "relaxed_in": "r²SCAN", "starting_structure": "a calculated one from the Alexandria database"}, "ground_state": {"method": "r²SCAN", "program": "dft", "energy_above_hull_meV_per_atom": 151, "magnetic_order": "none"}, "notes_on_the_results": {"notes": ["The plasma frequency is 6.73 eV along b, 6.55 along c and 6.51 along a, with a root mean square of 6.60. On their own k-mesh, these sums have 0.38 states per eV and atom at the Fermi level.", "The resistivity times λ is 11.8 × 10⁻¹⁶ Ω m² along c, 12.0 along b and 12.7 along a, with a harmonic mean of 12.2."]}, "run_times": {"this_property": ["r²SCAN single point with band energies, 13 runs (14 atoms, 150 k-points): from 7 s (bands at 50 k-points) to 2.4 min (bands at 1,763 k-points) on 16 vCPUs, summing to 8.3 min.", "BoltzTraP2, band interpolation and Boltzmann transport, 5 runs (14 atoms, 10 bands): from 9 s (50 irreducible k-points) to 35 s (1,928 irreducible k-points) on 4 vCPUs (Intel Xeon), summing to 1.8 min.", "BoltzTraP2, band interpolation and Boltzmann transport (14 atoms, 10 bands, 5,291 irreducible k-points): 1.7 min on 32 vCPUs (AMD EPYC).", "Together these used 3.3 vCPU-hours."]}}